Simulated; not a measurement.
{"formula": "Gd5Ga3", "space_group": "P4/ncc", "property": "orbital make-up of the electronic states", "method": {"name": "r²SCAN, with Löwdin's projections of the states", "program": "our DFT code", "known_error": "In our tests on 61 crystals, our DFT code and VASP agreed within 0.05 eV on a centre and 1 point on a share nine times in ten, but another choice of orbitals often changes a share by 10 to 60% of itself, and typically moves a centre by 0.1 eV, or by 0.3 for an early metal's d and 0.7 for a metal's p."}, "notes": ["Our DFT code projects the states on free atoms' orbitals, made orthogonal by Löwdin's method, and our own script averages over energy, so counts and shares are approximate.", "A shell's centre is the mean energy of the middle 80% of its filled states, over all its element's atoms, and its marks are the means around their 10% and 90% points. Its count includes its share of the bonds, so a formally empty shell has one too.", "r²SCAN puts Gd's filled 4f states about 3 eV too high, and its empty ones too low.", "Energies are from the Fermi level, and states are counted down to −12 eV, or −17 for Gd 5d, Ga 4s and Ga 4p. A shell may have gaps between its marks, so its centre is a mean and needn't be a level. Weight in a distant band can pull a mark far out, and the centre too.", "Densities of states are of both spins, and are converged to about 5%, except beside narrow peaks and in dips. Those at the Fermi level are averaged over about 0.1 eV, so beside a steep edge they take in its tail.", "The rest of the states lies in shells that aren't named, such as most elements' outer s, or in no orbital, as between the atoms. Most metals' empty p shells aren't projected on, so their neighbours' counts and shares take in part of that weight.", "The d shell of Gd is wide enough to take in part of the neighbours' states, so its weight in the filled states and at the Fermi level can be too high.", "These states are calculated without spin–orbit coupling, which would split Gd 4f.", "The remaining notes are on the crystal's structure and ground state.", "r²SCAN can choose the wrong magnetic order in a metal."], "structure": {"origin_choice": 2, "cell": {"a": 7.618, "c": 14.56}, "sites": [["Gd", "4c", 0.25, 0.25, 0.2293], ["Gd", "16g", 0.0667, 0.5941, 0.1003], ["Ga", "4c", 0.25, 0.25, 0.011], ["Ga", "8f", 0.1312, 0.8688, 0.25]], "relaxed_in": "r²SCAN", "starting_structure": "a measured one from the Crystallography Open Database"}, "values": {"filled_shells": {"Gd 5d": {"electrons_per_atom": 2.0, "centre_eV": -1.47, "lower_mark_eV": -5.0, "upper_mark_eV": -0.3}, "Gd 4f": {"electrons_per_atom": 7.0, "centre_eV": -5.45, "lower_mark_eV": -5.5, "upper_mark_eV": -5.4}, "Ga 4s": {"electrons_per_atom": 1.1, "centre_eV": -6.06, "lower_mark_eV": -7.5, "upper_mark_eV": -3.8}, "Ga 4p": {"electrons_per_atom": 2.4, "centre_eV": -1.47, "lower_mark_eV": -3.8, "upper_mark_eV": -0.4}}, "states_at_the_fermi_level_per_eV_per_atom": 0.71, "mean_states_per_eV_per_atom_in_ranges_from_the_fermi_level": {"−1.5 to 0 eV": 0.95, "−0.3 to 0 eV": 0.75, "0 to 0.3 eV": 0.61, "0 to 1.5 eV": 1.02}, "shares_at_the_fermi_level_percent": {"Gd 5d": 70, "Ga 4p": 21, "Gd 4f": 2, "Ga 4s": 1, "the rest": 6}, "states_at_the_fermi_level_per_eV_per_atom_of_its_element": {"Gd 5d": 0.8, "Gd 4f": 0.026, "Ga 4s": 0.013, "Ga 4p": 0.39}}, "ground_state": {"method": "r²SCAN", "program": "our DFT code", "energy_above_hull_meV_per_atom": 1, "magnetic_order": "antiferromagnetic"}, "notes_on_the_results": {"notes": ["Within 1.5 eV of the Fermi level the density of states, per eV and atom and averaged over about 0.1 eV, is highest (3.75) at the upper end of that range. Within 1.5 eV of the Fermi level it is lowest (0.57) at +0.10 eV."]}, "run_times": {"this_property": ["Our DFT code, r²SCAN single point with density of states (32 atoms, 75 k-points, 405-point k-mesh for the density of states, spin-polarised): 18 min on 16 vCPUs (Intel Xeon)."]}}